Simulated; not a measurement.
{"title": "A matched pair for the selective deposition of Mo: MoCl₅, with BuCCH as the inhibitor, on Mo(110) and on Si₃N₄", "precursor": "MoCl₅ [molybdenum pentachloride]", "inhibitor": "BuCCH [1-hexyne]", "co-reactant": "H₂ [hydrogen]", "series": ["Selective deposition: MoCl₅ [molybdenum pentachloride], after each inhibitor, on two surfaces. The first is bare Mo(110), and the second is amorphous Si₃N₄ with 4.3 NH₂ and 4.3 NH per nm²"], "method": "Plane-wave PAW DFT, on periodic slabs. Learned potentials quenched any glass and proposed the poses and paths, and r²SCAN+rVV10 refined the lowest, so it gives the structures, bond lengths and charges. The other functionals' energies are single points on those structures, with hybrids only where the slab has a gap. A lower pose or path may exist, and only a few sorts of first reaction were searched. On a layer those were up to three sorts at what is left of the surface, and one attack on the inhibitor.", "known_errors": "Such calculations failed our test of whether they predict a measured selectivity. A kinetic rule, which we fixed beforehand, turned their energies into a call of growth on one surface, on the other, or with no selectivity. It was right for 22 of 50 published cases (44%), where always saying “no selectivity” is right for 25. Of the 25 selective cases it got 6 and had 3 backwards, and it called 9 of the other 25 selective. Where all the functionals agreed it was right for 19 of 38. On 24 further cases it got 11, as does that same guess. This tests the slabs, the energies and that rule together, and says nothing of any one energy's accuracy. The simpler comparisons of rates that are given here weren't tested themselves, and neither they nor the methods' agreement should be read as a forecast of whether or where a film grows. Each surface is one small, ideal patch, which is taken to stay as it is. A rate is that of the most reactive site that was found, however scarce, so a face with few such sites can seem as reactive as one with many. Steps, grain boundaries, dirt, later reactions, the precursor's decomposition in the gas and the growth of nuclei are left out, so a ratio of first steps' rates isn't a film's selectivity. This method's transition states missed our check against measurements: r²SCAN+rVV10 put 18 of 19, mostly of small molecules on silicon and metals, lower against the gas than experiments do, and was off by 0.38 eV on average (76% of their mean size, or 3.7 decades in a rate at 250 °C), and rev-vdW-DF2 by 0.30 eV (59%). A second check judged r²SCAN+rVV10's mean errors by pass marks that we fixed beforehand. Its measurements are mostly of small molecules, and its desorptions mostly of weakly bound ones, near 200 K. The 55 free-energy barriers to desorption from metals were 22% off, mostly too high, which passes, but is no better than guessing one value for all (rev-vdW-DF2 was 30% off, mostly too low, and misses). Without Au and Ag r²SCAN+rVV10's error is 32%, which would miss. The 31 on bare oxides and graphite were 18% off, which passes (rev-vdW-DF2 was 29% off, and misses). The 20 prefactors of desorption were 1.5 decades off, mostly too high, which only just passes, but is no better than guessing one value for all. The 16 free-energy barriers to a first reaction on metals were 26% off, mostly too low, which misses (rev-vdW-DF2 was 26% off, mostly too low, and misses). The 14 free-energy barriers to a layer's decomposition on metals were 51% off, mostly too high, which misses, and is no better than guessing one value for all (rev-vdW-DF2 was 50% off, and misses). The worst was four times too high, in a perfect layer that left its fragments no free site, and 3 more layers gave no value. The 10 chances that a precursor reacts at a collision were 4.2 decades off, too high in 8, which misses, and is no better than guessing one value for all (rev-vdW-DF2 was 4.0 decades off, too high in 8, and misses). About half of those references are our estimates from the dose that saturates a face, whereas the calculation is for its best site. The 12 chances that H₂ or CH₄ reacts at a collision with a metal were 1.6 decades off, too high in 12, which passes (rev-vdW-DF2 was 1.0 decades off, too high in 10, and passes). The 43 full layers' densities were 27% off, which misses. On metals the outcome was right for 42 of 43 molecules that react on heating, and 18 of 27 that leave whole, which misses. Another 5 of its slowest cases hadn't ended. No rate was checked for a precursor of Mo, Ru or Hf, on a native oxide, or for any precursor on a layer. The Si₃N₄ slab isn't in its lowest form. The values here count from the slab as it was prepared, unless they say otherwise.", "definitions": "Energies are electronic ones, in eV, with no zero-point term. A binding energy, a top and a reaction energy count from the surface and the molecule apart, and are negative where they lie lower. A reaction's top is its highest saddle, or what stands in for one, and its products may lie higher still. Its barrier is that top above the whole molecule's bound state, as it's given. No barrier was searched between that state and the gas or a path's start, so the desorption barrier is taken as the binding's size. A reaction's values are those of the site where its path was followed, and its product may lie lower at another. A table of the fastest reaction's rates takes each method's own fastest at each temperature. But on a layer each reaction's way in from the gas was followed too, and gives the top where it's the harder step. A layer's loss counts from the intact layer, with any co-reactant apart. It's that of one of the better-held molecules, so a weaker one may go sooner, and the last ones later. A method that has no value for it is given r²SCAN+rVV10's in the fates. Those and the uptakes are a freshly dosed layer's, before any co-reactant. A star marks what is bound to the surface, and ·H a molecule or ligand that has taken up a hydrogen.", "rates": {"about": "Rates are by transition-state theory, from each named method's energies on r²SCAN+rVV10's structures, with a value for each temperature. The spread is the range of the methods' logarithms. rev-vdW-DF2 and optB88-vdW are close kin, so their agreement shows little. Gases are ideal, with their translation, rigid rotation, symmetry number and spin. Calculated vibrations are r²SCAN+rVV10's harmonic ones, of the whole molecule and of the surface's light atoms that it engages. A small imaginary one counts as real, and any under 50 cm⁻¹ is raised to that. Vibrations from the clean face are r²SCAN+rVV10's harmonic ones for the same sort of state without the inhibitor, so they leave out any entropy that crowding takes. Estimated vibrations come from a rule of ours, which turns a gas's rigid motions into soft vibrations and is fitted to calculated ones, so their prefactors are only typical ones. On 919 calculated states, most of them outside that fit, it misses the free energy's thermal part by 12% on average (about 13-fold in a rate at 280 °C), and by far more with bulky ligands, so it's shifted to match a like calculated state where there is one. Every site is taken to cover 0.2 nm², to match the calculated one, to ignore its neighbours and to trap each molecule that strikes it while it's empty. Desorption follows from that by detailed balance. “At once” marks a constant over kT/h, about 10¹³ s⁻¹, where this theory fails and no spread is given. A reaction's rate is how fast an unreacted site is converted for good, if that were its only reaction. A product can fall back until its by-product leaves, or until a further step uses it up, which is assumed to take a second. Only the time that a site spends unreacted is counted, unless a reaction's note says otherwise, so a rate can exceed that step's. A reaction with no barrier, whose product lies below the bound molecule, is taken straight from the gas, with no wait as that molecule, so its rate is an upper limit. A layer's group that leaves as a molecule counts as lost only once it's in the gas. An H atom that splits off an arriving molecule on a metal is assumed not to return. The rate includes the wait for a molecule, so it can't exceed the collisions, and methods that all reach that limit may still differ on the barrier. Tunnelling, other conformers and a weakly bound molecule's free gliding are left out, so the spread isn't the whole error. These are single steps on an ideal face, and not rates of growth.", "celsius": [250, 400, 550], "pressures_Pa": {"inhibitor": 100, "co-reactant": 100}}, "surfaces": {"Mo(110)": {"is": "bare Mo(110)", "work_function_eV": {"r²SCAN+rVV10": 4.74}}, "Si₃N₄": {"is": "amorphous Si₃N₄ with 4.3 NH₂ and 4.3 NH per nm²", "note": "This is one patch of 1.2 nm² of one glass, whose sites differ from each other and from other patches'. Its top has tetrahedra that share an edge, which may be unusually reactive.", "slab's_band_edges_from_the_vacuum_eV": {"r²SCAN+rVV10": {"highest_filled": -4.53, "lowest_empty": -0.76}, "HSE06-D3(BJ)": {"highest_filled": -5.15, "lowest_empty": -0.75}}}}, "precursor_on_the_clean_surfaces": {"Mo(110)": {"doubts": ["Some of these results are doubtful; see the notes after them."], "whole_molecule": {"held_by": "4 bonds between its Mo and the face's Mo and 8 bonds between its Cl and the face's Mo", "shortest_distances_Å": {"its Mo to the face's Mo": 2.58, "its Cl to the face's Mo": 2.41}, "its_most_stretched_bond": "Mo–Cl, by 16%", "bader_charge_of_the_bound_molecule_e": -1.8, "binding_energy_eV": {"r²SCAN+rVV10": -6.78, "rev-vdW-DF2": -6.31, "optB88-vdW": -6.23, "spread": "0.55 eV (8%)"}, "vibrations": "calculated", "desorption": {"log10_prefactor_per_second_at_400_C": 17.4, "log10_rate_constant_per_second": {"r²SCAN+rVV10": [-46.6, -32.3, -23.3], "rev-vdW-DF2": [-42.0, -28.8, -20.4], "optB88-vdW": [-41.3, -28.2, -19.9], "spread": [5.3, 4.1, 3.4]}}}, "fastest_reaction_by_r²SCAN+rVV10_at_400_C": {"equation": "MoCl₅ → MoCl₄* + Cl*", "doubts": ["Some of these results are doubtful; see the notes after them."], "sort": "scission of its Mo–Cl bond", "bader_charge_of_the_gas's_atoms_at_its_end_e": -2.19, "reaction_energy_eV": {"r²SCAN+rVV10": -7.56, "rev-vdW-DF2": -6.98, "optB88-vdW": -6.85, "spread": "0.71 eV (9%)"}, "vibrations": "calculated", "notes_on_the_results": {"doubts": ["No barrier was found on the path to its product, so its rate is an upper limit."]}}, "notes_on_the_results": {"doubts": ["The search for poses also met a reacted state (MoCl₅ → MoCl₃* + Cl* + Cl*) at about -7.7 eV in r²SCAN+rVV10, below the bound molecule and every product on the surface that is given. No path to it is given, so the molecule may be held more firmly than these values and rates suggest."]}}, "Si₃N₄": {"cell": "1.16 nm², 105 atoms before the gas, 1×1 k-points and 510 eV", "doubts": ["Some of these results are doubtful; see the notes after them."], "whole_molecule": {"held_by": "1 bond between its Mo and the face's N and 2 hydrogen bonds between its Cl and the face's H", "shortest_distances_Å": {"its Mo to the face's N": 1.88, "its Cl to the face's H": 2.08}, "its_most_stretched_bond": "Mo–Cl, by 10%", "bader_charge_of_the_bound_molecule_e": -0.68, "binding_energy_eV": {"r²SCAN+rVV10": -2.49, "rev-vdW-DF2": -2.27, "optB88-vdW": -2.47, "HSE06-D3(BJ)": -2.83, "spread": "0.56 eV (22%)"}, "vibrations": "calculated", "desorption": {"log10_prefactor_per_second_at_400_C": 18.3, "log10_rate_constant_per_second": {"r²SCAN+rVV10": [-4.3, 0.8, 3.9], "rev-vdW-DF2": [-2.2, 2.4, 5.2], "optB88-vdW": [-4.1, 0.9, 4.1], "HSE06-D3(BJ)": [-7.5, -1.8, 1.9], "spread": [5.3, 4.2, 3.3]}}}, "fastest_reaction_by_r²SCAN+rVV10_at_400_C": {"equation": "N–H* + MoCl₅ → N–MoCl₄* + HCl", "sort": "exchange of its Cl with the face's N–H", "lengths_at_its_top_Å": {"N–H, parting": 3.25, "Mo–Cl, parting": 3.53, "Mo–N, forming": 1.92}, "vibrations": "calculated", "log10_prefactor_per_second_at_400_C": 12.4, "notes_on_the_results": {"doubts": ["At its path's end the HCl has given its proton to another atom, so its desorption energy includes its forming again."]}}, "other_reactions": [{"equation": "MoCl₅ → MoCl₅*, with new covalent bonds", "r²SCAN+rVV10": {"reaction_energy_eV": -1.59}, "notes_on_the_results": {"doubts": ["At 400 °C its product mostly falls back."]}}], "notes_on_the_results": {"doubts": ["One of the face's protons moved to, or well towards, another atom under the bound molecule. The binding includes that, and no barrier to it was searched for."]}}}, "inhibitor_on_the_clean_surfaces": {"Mo(110)": {"whole_molecule": {"held_by": "6 bonds between its C and the face's Mo", "shortest_distances_Å": {"its C to the face's Mo": 2.14}, "its_most_stretched_bond": "C–C, by 18%", "bader_charge_of_the_bound_molecule_e": -1.24, "binding_energy_eV": {"r²SCAN+rVV10": -4.65, "rev-vdW-DF2": -4.26, "optB88-vdW": -4.13, "spread": "0.52 eV (11%)"}, "vibrations": "calculated", "desorption": {"log10_prefactor_per_second_at_400_C": 18.9, "log10_rate_constant_per_second": {"r²SCAN+rVV10": [-25.5, -15.6, -9.3], "rev-vdW-DF2": [-12.6], "optB88-vdW": [-20.5, -11.7, -6.1]}}}, "fastest_reaction_by_r²SCAN+rVV10_at_400_C": {"equation": "BuCCH → C₆H₉* + H*, by C–H scission", "doubts": ["Some of these results are doubtful; see the notes after them."], "sort": "scission of its C–H bond", "bader_charge_of_the_gas's_atoms_at_its_end_e": -1.86, "reaction_energy_eV": {"r²SCAN+rVV10": -4.71, "rev-vdW-DF2": -4.28, "optB88-vdW": -4.14, "spread": "0.57 eV (12%)"}, "vibrations": "calculated", "log10_prefactor_per_second_at_400_C": 13.5, "notes_on_the_results": {"doubts": ["By r²SCAN+rVV10 at 400 °C its H could return within a second, so its rate holds only if that H is carried off."]}}}, "Si₃N₄": {"cell": "1.16 nm², 105 atoms before the gas, 1×1 k-points and 510 eV", "whole_molecule": {"held_by": "no bond or hydrogen bond, going by distances", "shortest_distances_Å": {"its H to the face's N": 2.19}, "bader_charge_of_the_bound_molecule_e": -0.01, "binding_energy_eV": {"r²SCAN+rVV10": -0.79, "rev-vdW-DF2": -0.71, "optB88-vdW": -0.87, "HSE06-D3(BJ)": -0.87, "ωB97M-V": -0.83, "spread": "0.16 eV (20%)"}, "vibrations": "calculated", "desorption": {"log10_prefactor_per_second_at_400_C": 16.9, "log10_rate_constant_per_second": {"r²SCAN+rVV10": [10.5, 12.0, 12.9], "rev-vdW-DF2": [11.4, 12.6, "at once"], "optB88-vdW": [9.8, 11.4, 12.4], "HSE06-D3(BJ)": [9.8, 11.4, 12.4], "ωB97M-V": [10.2, 11.7, 12.7], "spread": [1.2, null]}}}, "fastest_reaction_by_r²SCAN+rVV10_at_400_C": {"equation": "N–H* + BuCCH → N–(BuCCH·H)*", "sort": "addition of the face's N–H across its C≡C bond", "lengths_at_its_top_Å": {"N–H, parting": 1.02, "H–C, forming": 2.64, "C–N, forming": 1.87}, "bader_charge_of_the_gas's_atoms_at_its_end_e": 0.39, "reaction_energy_eV": {"r²SCAN+rVV10": -1.89, "rev-vdW-DF2": -1.79, "optB88-vdW": -1.88, "HSE06-D3(BJ)": -2.0, "ωB97M-V": -1.8, "spread": "0.21 eV (11%)"}, "vibrations": "calculated and estimated", "log10_prefactor_per_second_at_400_C": 11.5}, "other_reactions": [{"equation": "BuCCH → C₆H₉* + H*, by C–H scission, opening one of the face's Si–N bonds", "r²SCAN+rVV10": {"reaction_energy_eV": -0.55}, "notes_on_the_results": {"doubts": ["At 400 °C its product mostly falls back."]}}, {"equation": "NH₂* + BuCCH → C₆H₉* + NH₃", "r²SCAN+rVV10": {"reaction_energy_with_the_by_product_in_the_gas_eV": 0.01}}, {"equation": "BuCCH → C₆H₁₀*, with new covalent bonds", "r²SCAN+rVV10": {"reaction_energy_eV": -1.77}}]}}, "inhibitor_layers": {"Mo(110)": {"form": "a layer of C₆H₉ from BuCCH, held by C–Mo bonds (BuCCH → C₆H₉* + ½ H₂)", "molecules_in_the_cell": 9, "molecules_per_nm2": 5.9, "height_Å": 7.6, "bonds_to_the_face": {"C–Mo": {"for_each_molecule": 5.7, "mean_Å": 2.21}}, "share_of_the_face_hidden_from_above": 0.99, "widest_opening_from_above_Å": 0.6, "widest_opening_with_one_missing_Å": 0.6, "energy_of_adding_the_first_eV": {"r²SCAN+rVV10": -3.98, "rev-vdW-DF2": -3.68, "optB88-vdW": -3.56, "spread": "0.42 eV (11%)"}, "loss_by_H₂": {"equation": "C₆H₉* + H₂ → BuCCH + H*", "doubts": ["Some of these results are doubtful; see the notes after them."], "note": "Its top isn't given, as no sound one was located.", "reaction_energy_with_the_by_product_in_the_gas_eV": {"r²SCAN+rVV10": 2.37, "rev-vdW-DF2": 2.15, "optB88-vdW": 2.24, "spread": "0.22 eV (9%)"}, "vibrations": "calculated", "log10_rate_per_molecule_per_second": {"r²SCAN+rVV10": [-14.6, -8.2, -4.9], "rev-vdW-DF2": [-11.7, -6.5, -3.6], "optB88-vdW": [-12.2, -7.1, -4.1], "spread": [1.7, 1.3]}, "notes_on_the_results": {"doubts": ["One of its bonds parts where no saddle was located, so its saddle is that of another stage.", "This is of H₂'s binding. No bound state of the whole molecule was found.", "The layer is crowded, in that its weakest molecule gains 1.8 eV less than a lone one in r²SCAN+rVV10. Any one molecule's loss can relieve that, so a fast loss may only thin the layer."]}}}, "Si₃N₄": {"no_layer": "No layer was built, since by r²SCAN+rVV10 the whole molecule leaves within a second even at 100 °C, and no reaction that was found would leave a lasting product within an hour at 1 kPa and up to 400 °C."}}, "precursor_on_a_full_layer": {"Mo(110)": {"cell": "1.54 nm², with 223 atoms in the slab and its layer, 2×2 k-points and a cutoff of 510 eV", "doubts": ["Some of these results are doubtful; see the notes after them."], "not_searched": ["No attack on the inhibitor was searched, since none of the usual sorts suits it and this precursor."], "whole_molecule": {"held_by": "the charge that it has traded with the surface, with no bond or hydrogen bond, going by distances", "shortest_distances_Å": {"its Mo to an inhibitor's H": 3.18}, "height_of_its_Mo_above_the_undisturbed_layer's_highest_heavy_atom_Å": 2.8, "bader_charge_of_the_bound_molecule_e": -0.51, "binding_energy_eV": {"r²SCAN+rVV10": -1.12, "rev-vdW-DF2": -0.92, "optB88-vdW": -1.15, "spread": "0.23 eV (21%)"}, "vibrations": "estimated", "desorption": {"log10_prefactor_per_second_at_400_C": 16.8, "log10_rate_constant_per_second": {"r²SCAN+rVV10": [7.4, 9.5, 10.9], "rev-vdW-DF2": [9.4, 11.1, 12.1], "optB88-vdW": [7.1, 9.3, 10.7], "spread": [2.3, 1.8]}}}, "notes_on_the_results": {"doubts": ["The bound precursor is partly or wholly an ion, with no bond to the face or the layer. Such ions repel, so this binding holds only for about one to a cell, and doesn't show that they would fill the sites. No hybrid checked that transfer of charge, which semilocal functionals tend to overstate."]}}}, "precursor_on_a_layer_with_one_molecule_missing": {"Mo(110)": {"cell": "1.54 nm², with 208 atoms in the slab and its layer, 2×2 k-points and a cutoff of 510 eV", "doubts": ["Some of these results are doubtful; see the notes after them."], "not_searched": ["No attack on the inhibitor was searched, since none of the usual sorts suits it and this precursor."], "whole_molecule": {"held_by": "the charge that it has traded with the surface, with no bond or hydrogen bond, going by distances", "shortest_distances_Å": {"its Cl to an inhibitor's H": 2.61}, "height_of_its_Mo_above_the_undisturbed_layer's_highest_heavy_atom_Å": 1.0, "bader_charge_of_the_bound_molecule_e": -0.67, "binding_energy_eV": {"rev-vdW-DF2": -1.06, "optB88-vdW": -1.35}, "vibrations": "estimated", "desorption": {"log10_prefactor_per_second_at_400_C": 16.8, "log10_rate_constant_per_second": {"r²SCAN+rVV10": [4.7, 7.4, 9.1], "rev-vdW-DF2": [8.0, 11.2], "optB88-vdW": [5.2, 7.8, 9.5]}}}, "fastest_reaction_by_r²SCAN+rVV10_at_400_C": {"doubts": ["Some of these results are doubtful; see the notes after them."], "sort": "scission of its Mo–Cl bond", "reaction_energy_eV": {"r²SCAN+rVV10": -2.17, "rev-vdW-DF2": -1.9, "optB88-vdW": -1.77, "spread": "0.40 eV (18%)"}, "vibrations": "from the clean face and estimated", "log10_prefactor_per_second_at_400_C": 12.2, "notes_on_the_results": {"doubts": ["A constrained structure stands in for its transition state, so its rate is rough. By r²SCAN+rVV10 at 400 °C its product mostly falls back, so its rate rests on the assumed further step, and would be higher if that is quicker, as when its parts move apart on the metal or one of them desorbs.", "Its top is a structure with the whole precursor held where its way in between the inhibitors was hardest in the learned potential. That top, and so the barrier, are those of getting in between the inhibitors, and not of the change in bonds.", "The search moved inhibitors by up to 1.6 Å across the face, and the energies include that. No barrier to those moves was calculated, so the layer may block more than this shows.", "Other bonds changed too, or an inhibitor was pushed up, and the energies include that.", "At 250 °C its product mostly returns to that minimum, so that wait rests on the assumed further step, and would be shorter if that is quicker."]}}, "notes_on_the_results": {"doubts": ["The whole precursor binds more strongly once it has entered between the inhibitors, which is listed as a reaction.", "The bound precursor is partly or wholly an ion, with no bond to the face or the layer. Such ions repel, so this binding holds only for about one to a cell, and doesn't show that they would fill the sites. No hybrid checked that transfer of charge, which semilocal functionals tend to overstate."]}}}, "comparison": {"about": "These are calculated steps on ideal slabs, and no forecast of whether or where a film grows, even where the methods agree. A rule that we built on such steps called 22 of 50 published cases of selective deposition rightly (44%), where always saying “no selectivity” gets 25. What follows comes from the same states as the rates above. The precursor's uptake is how often an empty site gains it for at least a second. Where the bound molecule stays that long, every collision is assumed to count, less any that a calculated saddle before that state turns back. Otherwise it's the collisions times the chance of its likeliest reaction that leaves its central atom there. It has a range where a product can fall back or carry that atom off, or where the whole molecule, if it ignored its neighbours, would fill most sites but leaves within a second, as the further step that uses that state up takes a second or no time. Where r²SCAN+rVV10 has a by-product leave within that second, its calculated exit is the further step, and gives no range. By our own criterion the inhibitor stays where a lone molecule takes the layer's form within 100 s at 100 Pa, and then can't return to the gas within a second. A form that loses an H to a metal, or an acidic one to a bare metallic nitride's N or a metal's adsorbed O (whose hop to the metal is assumed), stays instead unless it's over 0.2 eV uphill in free energy, with that H adsorbed or gone as H₂ at 0.1 Pa, and always where we lack the H's energy. The layer is then taken to be complete, unless heat removes one of its molecules, or takes one over the top of a scission on a metal (other than a β hydrogen's), within a second, which may only thin it, and the precursor then has no rate. Nor has it where a form that wouldn't last crosses such a top, or loses one of two fragments other than H, sooner than it returns to the gas. Otherwise, where no form stays the surface is taken to be clean, though a few molecules may still break there, and where only another form does, whose layer wasn't calculated, the precursor has no rate. A layer is full by our own cut-off on what a further molecule gains, and a missing molecule's site is as it was before the inhibitor came. Further bonds, cross-links and reactions of a molecule's leftover ligands are left out, and only a few sorts of loss were searched. A form that has given off a by-product is assumed not to return, though on a hydroxylated oxide it might, by taking a neighbouring OH's proton.", "the_inhibitor's_fate": {"Mo(110)": {"note": "These leave out its decomposition, which has no calculated rate.", "r²SCAN+rVV10": ["stays unless it decomposes", "stays unless it decomposes", "stays unless it decomposes"], "rev-vdW-DF2": ["stays unless it decomposes", "stays unless it decomposes", "stays unless it decomposes"], "optB88-vdW": ["stays unless it decomposes", "stays unless it decomposes", "stays unless it decomposes"]}, "Si₃N₄": {"r²SCAN+rVV10": ["reacts too slowly to stay", "reacts too slowly to stay", "reacts too slowly to stay"], "rev-vdW-DF2": ["reacts too slowly to stay", "reacts too slowly to stay", "reacts too slowly to stay"], "optB88-vdW": ["reacts too slowly to stay", "reacts too slowly to stay", "reacts too slowly to stay"], "HSE06-D3(BJ)": ["reacts too slowly to stay", "reacts too slowly to stay", "reacts too slowly to stay"], "ωB97M-V": ["reacts too slowly to stay", "reacts too slowly to stay", "reacts too slowly to stay"]}}, "log10_of_the_precursor's_uptake_on_Mo(110)_over_that_on_Si₃N₄": {"without the inhibitor": {"r²SCAN+rVV10": [0.0, 0.1, 0.5], "rev-vdW-DF2": [0.0, 0.5, "0.4 to 1.4"], "optB88-vdW": [0.0, 0.0]}}, "at_400_C": {"the inhibitor": "By r²SCAN+rVV10, on Mo(110) the inhibitor stays unless it decomposes, and on Si₃N₄ it reacts too slowly to stay. On Mo(110) no rate is given for the layer's loss by heat. The film's own surface is like Mo(110), so in this model further doses of the inhibitor would fare on the film as they do there.", "without the inhibitor": "By r²SCAN+rVV10, on Mo(110) the precursor binds by 6.8 eV and stays, and is assumed to be taken up at every collision, which is an upper limit, as any barrier on its way in is left out. On Si₃N₄ the precursor is taken up by reacting (N–H* + MoCl₅ → N–MoCl₄* + HCl), at about 10^4 s⁻¹. On Si₃N₄ that uptake is an empty site's, but most sites hold the whole molecule, and so react at about 10^2 s⁻¹. Its calculated uptake is within tenfold on the two by all 3 methods. It's over 1 s⁻¹ on both by all 3 methods."}}, "run_times": {"about": "Measured hours of all the calculations that this pair draws on, most of which other records share. A card is a GPU.", "programs": ["dft", "dft", "PET-MAD-S 1.6.0", "simple-dftd3 1.7"], "r²SCAN+rVV10": {"core_hours": 1611.65}, "rev-vdW-DF2": {"core_hours": 191.32}, "optB88-vdW": {"core_hours": 151.73}, "HSE06-D3(BJ)": {"core_hours": 14.07, "card_hours": 0.06}, "ωB97M-V": {"core_hours": 49.08, "card_hours": 0.01}, "searches, and other runs": {"core_hours": 447.14, "card_hours": 0.25}}}